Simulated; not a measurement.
{"series": "Ions by the loss of Cp from SiCpHₙ, in the gas", "what_changes": "the number of H ligands, n", "about": "These values are gathered from the members' own records, and the series may have further members that aren't given here. A pair of members is compared in the methods that have both. The methods disagree on it if two put it in opposite orders, each by more than any stated margin, and it's otherwise too close to tell if one is within that margin. Signs are counted likewise. A percentage is null where the mean size is within the margin. Agreement between methods doesn't show that they're right.", "quantities": [{"quantity": "the threshold at 0 K of dissociative attachment, with the electron on what is lost, in eV", "methods_and_checks": ["A threshold is the least energy that an electron has to bring for the parts at rest, with no barrier or resonance calculated, and a negative one means that the step gives out energy. Single points in PySCF, in a triple-zeta basis with diffuse functions (quadruple zeta for CCSD(T)), on ωB97X-D3(BJ) structures, with a shared spin–orbit shift and, unless the value is vertical, zero-point energy. A member may never have been made. Each ion has the lowest form that any start reached. Other isomers weren't searched for, and may lie lower. Thresholds of attachment aren't checked against measurements."], "members": [{"member": "e⁻ + SiCp → Si + Cp⁻", "ωB97M-V": 1.3, "PBE0-D3(BJ)": 1.42, "r²SCAN-D4": 1.37, "B2GP-PLYP-D3(BJ)": 1.22, "CCSD(T)": 1.19}, {"member": "e⁻ + SiCpH → SiH + Cp⁻", "ωB97M-V": 1.35, "PBE0-D3(BJ)": 1.39, "r²SCAN-D4": 1.33, "B2GP-PLYP-D3(BJ)": 1.29, "CCSD(T)": 1.26}, {"member": "e⁻ + SiCpH2 → SiH2 + Cp⁻", "ωB97M-V": 0.11, "PBE0-D3(BJ)": 0.48, "r²SCAN-D4": 0.56, "B2GP-PLYP-D3(BJ)": 0.29, "CCSD(T)": 0.23}, {"member": "e⁻ + SiCpH3 → SiH3 + Cp⁻", "ωB97M-V": 1.22, "PBE0-D3(BJ)": 1.13, "r²SCAN-D4": 1.02, "B2GP-PLYP-D3(BJ)": 1.16, "CCSD(T)": 1.2}], "agreement": {"margin": 0.05, "all methods": {"on_each_member's_sign": {"agree": 4, "disagree": 0}, "on_each_pair's_order": {"agree": 4, "disagree": 0, "too_close_to_tell": 2}}, "PBE0-D3(BJ) against ωB97M-V": {"on_each_member's_sign": {"agree": 4, "disagree": 0}, "on_each_pair's_order": {"agree": 5, "disagree": 0, "too_close_to_tell": 1}, "mean_difference": 0.11, "mean_absolute_difference_as_percent_of_the_mean_size": 15.6, "mean_absolute_difference_in_changes_between_members_as_percent_of_their_mean_size": 38.4}, "r²SCAN-D4 against ωB97M-V": {"on_each_member's_sign": {"agree": 4, "disagree": 0}, "on_each_pair's_order": {"agree": 5, "disagree": 0, "too_close_to_tell": 1}, "mean_difference": 0.075, "mean_absolute_difference_as_percent_of_the_mean_size": 18.6, "mean_absolute_difference_in_changes_between_members_as_percent_of_their_mean_size": 53.7}, "B2GP-PLYP-D3(BJ) against ωB97M-V": {"on_each_member's_sign": {"agree": 4, "disagree": 0}, "on_each_pair's_order": {"agree": 5, "disagree": 0, "too_close_to_tell": 1}, "mean_difference": -0.005, "mean_absolute_difference_as_percent_of_the_mean_size": 9.5, "mean_absolute_difference_in_changes_between_members_as_percent_of_their_mean_size": 20.5}, "CCSD(T) against ωB97M-V": {"on_each_member's_sign": {"agree": 4, "disagree": 0}, "on_each_pair's_order": {"agree": 4, "disagree": 0, "too_close_to_tell": 2}, "mean_difference": -0.025, "mean_absolute_difference_as_percent_of_the_mean_size": 8.5, "mean_absolute_difference_in_changes_between_members_as_percent_of_their_mean_size": 20.0}}}, {"quantity": "the threshold at 0 K of dissociative ionisation, in eV", "methods_and_checks": ["A threshold is the least energy that an electron has to bring for the parts at rest, with no barrier or resonance calculated, and a negative one means that the step gives out energy. Single points in PySCF, in a triple-zeta basis with diffuse functions (quadruple zeta for CCSD(T)), on ωB97X-D3(BJ) structures, with a shared spin–orbit shift and, unless the value is vertical, zero-point energy. A member may never have been made. Each ion has the lowest form that any start reached. Other isomers weren't searched for, and may lie lower. The check that follows covers only the members that are marked as within it. On 16 measured thresholds of dissociative ionisation (of halomethanes, three hydrides and three carbonyls), ωB97M-V is off by a mean of 0.25 eV (2.1%), which passes the limit of 3% that was set beforehand, as do its trends."], "members": [{"member": "e⁻ + SiCp → Si⁺ + Cp + 2 e⁻", "ωB97M-V": 10.97, "PBE0-D3(BJ)": 11.35, "r²SCAN-D4": 11.35, "B2GP-PLYP-D3(BJ)": 11.06, "CCSD(T)": 11.11}, {"member": "e⁻ + SiCpH → SiH⁺ + Cp + 2 e⁻", "ωB97M-V": 10.86, "PBE0-D3(BJ)": 11.2, "r²SCAN-D4": 11.22, "B2GP-PLYP-D3(BJ)": 11.0, "CCSD(T)": 10.99}, {"member": "e⁻ + SiCpH2 → SiH2⁺ + Cp + 2 e⁻", "ωB97M-V": 10.94, "PBE0-D3(BJ)": 11.15, "r²SCAN-D4": 11.12, "B2GP-PLYP-D3(BJ)": 11.03, "CCSD(T)": 11.15}, {"member": "e⁻ + SiCpH3 → SiH3⁺ + Cp + 2 e⁻", "ωB97M-V": 10.98, "PBE0-D3(BJ)": 11.08, "r²SCAN-D4": 11.05, "B2GP-PLYP-D3(BJ)": 11.01, "CCSD(T)": 11.11}], "agreement": {"margin": 0.05, "all methods": {"on_each_member's_sign": {"agree": 4, "disagree": 0}, "on_each_pair's_order": {"agree": 1, "disagree": 2, "too_close_to_tell": 3}}, "PBE0-D3(BJ) against ωB97M-V": {"on_each_member's_sign": {"agree": 4, "disagree": 0}, "on_each_pair's_order": {"agree": 1, "disagree": 1, "too_close_to_tell": 4}, "mean_difference": 0.257, "mean_absolute_difference_as_percent_of_the_mean_size": 2.4, "mean_absolute_difference_in_changes_between_members_as_percent_of_their_mean_size": 248.7}, "r²SCAN-D4 against ωB97M-V": {"on_each_member's_sign": {"agree": 4, "disagree": 0}, "on_each_pair's_order": {"agree": 1, "disagree": 2, "too_close_to_tell": 3}, "mean_difference": 0.248, "mean_absolute_difference_as_percent_of_the_mean_size": 2.3, "mean_absolute_difference_in_changes_between_members_as_percent_of_their_mean_size": 284.6}, "B2GP-PLYP-D3(BJ) against ωB97M-V": {"on_each_member's_sign": {"agree": 4, "disagree": 0}, "on_each_pair's_order": {"agree": 1, "disagree": 0, "too_close_to_tell": 5}, "mean_difference": 0.0875, "mean_absolute_difference_as_percent_of_the_mean_size": 0.8, "mean_absolute_difference_in_changes_between_members_as_percent_of_their_mean_size": 84.6}, "CCSD(T) against ωB97M-V": {"on_each_member's_sign": {"agree": 4, "disagree": 0}, "on_each_pair's_order": {"agree": 3, "disagree": 0, "too_close_to_tell": 3}, "mean_difference": 0.152, "mean_absolute_difference_as_percent_of_the_mean_size": 1.4, "mean_absolute_difference_in_changes_between_members_as_percent_of_their_mean_size": 64.1}}}, {"quantity": "the threshold at 0 K of dissociative attachment, with the electron on what remains, in eV", "methods_and_checks": ["A threshold is the least energy that an electron has to bring for the parts at rest, with no barrier or resonance calculated, and a negative one means that the step gives out energy. Single points in PySCF, in a triple-zeta basis with diffuse functions (quadruple zeta for CCSD(T)), on ωB97X-D3(BJ) structures, with a shared spin–orbit shift and, unless the value is vertical, zero-point energy. A member may never have been made. Each ion has the lowest form that any start reached. Other isomers weren't searched for, and may lie lower. Thresholds of attachment aren't checked against measurements."], "members": [{"member": "e⁻ + SiCp → Si⁻ + Cp", "ωB97M-V": 1.8, "PBE0-D3(BJ)": 1.71, "r²SCAN-D4": 1.53, "B2GP-PLYP-D3(BJ)": 1.8, "CCSD(T)": 1.59}, {"member": "e⁻ + SiCpH → SiH⁻ + Cp", "ωB97M-V": 2.0, "PBE0-D3(BJ)": 1.78, "r²SCAN-D4": 1.55, "B2GP-PLYP-D3(BJ)": 1.99, "CCSD(T)": 1.83}, {"member": "e⁻ + SiCpH2 → SiH2⁻ + Cp", "ωB97M-V": 0.92, "PBE0-D3(BJ)": 0.98, "r²SCAN-D4": 0.87, "B2GP-PLYP-D3(BJ)": 1.1, "CCSD(T)": 0.98}, {"member": "e⁻ + SiCpH3 → SiH3⁻ + Cp", "ωB97M-V": 1.56, "PBE0-D3(BJ)": 1.55, "r²SCAN-D4": 1.44, "B2GP-PLYP-D3(BJ)": 1.75, "CCSD(T)": 1.64}], "agreement": {"margin": 0.05, "all methods": {"on_each_member's_sign": {"agree": 4, "disagree": 0}, "on_each_pair's_order": {"agree": 4, "disagree": 0, "too_close_to_tell": 2}}, "PBE0-D3(BJ) against ωB97M-V": {"on_each_member's_sign": {"agree": 4, "disagree": 0}, "on_each_pair's_order": {"agree": 6, "disagree": 0}, "mean_difference": -0.065, "mean_absolute_difference_as_percent_of_the_mean_size": 6.1, "mean_absolute_difference_in_changes_between_members_as_percent_of_their_mean_size": 26.4}, "r²SCAN-D4 against ωB97M-V": {"on_each_member's_sign": {"agree": 4, "disagree": 0}, "on_each_pair's_order": {"agree": 5, "disagree": 0, "too_close_to_tell": 1}, "mean_difference": -0.223, "mean_absolute_difference_as_percent_of_the_mean_size": 14.2, "mean_absolute_difference_in_changes_between_members_as_percent_of_their_mean_size": 38.8}, "B2GP-PLYP-D3(BJ) against ωB97M-V": {"on_each_member's_sign": {"agree": 4, "disagree": 0}, "on_each_pair's_order": {"agree": 5, "disagree": 0, "too_close_to_tell": 1}, "mean_difference": 0.09, "mean_absolute_difference_as_percent_of_the_mean_size": 6.1, "mean_absolute_difference_in_changes_between_members_as_percent_of_their_mean_size": 22.4}, "CCSD(T) against ωB97M-V": {"on_each_member's_sign": {"agree": 4, "disagree": 0}, "on_each_pair's_order": {"agree": 5, "disagree": 0, "too_close_to_tell": 1}, "mean_difference": -0.06, "mean_absolute_difference_as_percent_of_the_mean_size": 8.3, "mean_absolute_difference_in_changes_between_members_as_percent_of_their_mean_size": 31.6}}}]}